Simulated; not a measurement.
{"formula": "K2LiTiAs2", "space_group": "Ibam", "property": "refractive index and optical absorption", "method": {"name": "r²SCAN+rVV10 by independent particles, moved to HSE06's gap, without excitons, local fields, phonons or spin–orbit coupling", "program": "dft", "known_error": "We have no test on magnets, and in our tests on 54 other crystals with direct gaps over 1.2 eV, it missed the refractive index measured below the gap by 3% on average."}, "notes": ["HSE06 can hold up moments and open a false gap in a compound that is really a metal, as many with one d electron or a mixed valence are.", "The onsets share the error of HSE06's gap. In our tests on 44 magnetic insulators of 3d metals, HSE06 missed the measured gap, mostly an edge of absorption, by 0.7 eV on average, and was usually too wide.", "The remaining notes are on the crystal's structure and ground state.", "Without a U, the gap in r²SCAN+rVV10 of a compound with moments on an open d shell can be several times too narrow.", "r²SCAN+rVV10 can choose the wrong magnetic order, or give one to a crystal that really has none."], "caution": "Some of these results are doubtful; see the notes after them.", "structure": {"cell": {"a": 6.416, "b": 14.919, "c": 6.313}, "sites": [["K", "8j", 0.2194, 0.1774, 0], ["Li", "4a", 0, 0, 0.25], ["Ti", "4b", 0.5, 0, 0.25], ["As", "8j", 0.2282, 0.4084, 0]], "relaxed_in": "r²SCAN+rVV10", "starting_structure": "a calculated one, made by putting other elements into a structure from the Materials Project or the Crystallography Open Database and relaxing it with the learned potential PET-OMat"}, "values": {"refractive_index_at_long_wavelengths": 2.48, "electronic_permittivity": 6.16, "refractive_index_at_589_nm": 2.82, "refractive_index_at_589_nm_by_polarisation": {"along a": 2.66, "along b": 2.53, "along c": 3.23}, "birefringence_at_long_wavelengths": 0.393, "birefringence_at_589_nm": 0.701, "abbe_number": null, "onset_of_direct_absorption_at_1_per_μm_eV": 1.76, "onset_above_band_gap_eV": 0.08, "onset_of_direct_absorption_at_10_per_μm_eV": 2.76, "direct_absorption_at_589_nm_per_μm": 0.22, "efficiency_of_an_ideal_solar_cell_0.5_μm_thick_by_direct_absorption_percent": 19.0}, "ground_state": {"method": "r²SCAN+rVV10", "program": "dft", "energy_above_hull_meV_per_atom": 0, "magnetic_order": "antiferromagnetic"}, "notes_on_the_results": {"notes": ["Every transition is moved up by 0.95 eV, which makes the least direct gap 1.76 eV, as in HSE06. The band gap in HSE06 is 1.68 eV, and without phonons nothing is absorbed between the two.", "The transition across r²SCAN+rVV10's least direct gap is weak: its Kane energy 2|p|²/m is 0.06 eV, as a mean over polarisations (0.00 along a, 0.00 along b and 0.19 along c). The first transition at that point whose mean Kane energy is 1 eV or more lies 1.56 eV higher.", "Some polarisation reaches 1 per μm at 1.76 eV, but from 1.96 to 2.19 eV none does, and only at 2.40 eV do they all. By axis, it is first reached at 2.28 eV along a, 2.40 eV along b and 1.76 eV along c. In between, the strongest absorption falls back to 0.22 per μm, at 2.08 eV.", "Up to 9 eV, the mean ε₂, smoothed by 0.1 eV, has peaks of 6.0 at 3.1 eV, 8.8 at 4.3 eV, 7.5 at 5.5 eV and 5.8 at 7.4 eV.", "Light of 589 nm lies above the direct gap, so the index there is the real part of a complex one, which we haven't tested and which can change fast with the wavelength. The mean index rises by 0.3562 from 656 to 486 nm, for an Abbe number of 5.1, which doesn't count, since the crystal absorbs at or near those wavelengths.", "Sunlight (AM1.5G) offers 23.1 mA/cm² above the band gap of 1.68 eV, of which a film 500 nm thick on a mirror, with no reflection at its front, absorbs 15.1 by direct transitions. With only the radiative loss of a perfect absorber with that gap, a film's efficiency would be 19.0%. That is as uncertain as the absorption near the edge.", "The shift exceeds the gap that it corrects, so the strength of the absorption near the edge is uncertain. Where that absorption is strong, the index is uncertain too, even at long wavelengths. In a magnet one shift for all transitions is crude, and those within an ion's own shell, which colour many such crystals, are missing.", "A weaker band lies below the main absorption, and the onset at 1 per μm may be either's."]}, "run_times": {"this_property": ["HSE06 single point with band energies (24 atoms, 16 k-points, bands at 6 k-points, spin-polarised): 81 s on 32 vCPUs (Intel Xeon).", "r²SCAN+rVV10 single point with independent-particle optics (24 atoms, 64 k-points, 256 bands, k·p interpolation between the k-points, spin-polarised): 2.2 min on 16 vCPUs (Intel Xeon).", "r²SCAN+rVV10 single point with independent-particle optics (24 atoms, 64 k-points, 1 k-point for the optics, 56 empty bands, spin-polarised): 93 s on 16 vCPUs (Intel Xeon).", "Together these used 1.7 vCPU-hours."]}}